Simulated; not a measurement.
{"formula": "VAlAsO", "space_group": "P4/nmm", "property": "optical response and colour of a metal", "method": {"name": "r²SCAN", "program": "dft", "known_error": "In our tests on 21 metals, its reflectance near 633 nm missed the measured one by 4 percentage points in the median, but by 19 to 28 in copper, TiN and AuAl₂, and in an earlier test by 38 in VN."}, "notes": ["The spectrum is that of independent particles, without local fields or spin–orbit coupling. The free electrons' damping isn't calculated, but taken as 0.1 eV. The transitions between bands are smeared by 0.1 eV, and their lifetimes, which would smooth peaks and dips, are left out.", "A reflectance is a flat surface's at normal incidence, and the colour is that of its mirror reflection in daylight. They and ε are means over polarisations. The film is free-standing and has that mean ε, and the sunlight is AM1.5G. The sphere is far smaller than the wavelength, and a value for a range is a mean over photon energy. The dip is the lowest clear local minimum from 390 to 750 nm, and its place is only rough.", "These are the figures of the magnetic order that is given, and can change much with that order. The plasma energy and colour can be far off if the moments are false.", "The lowest plasmon is taken as the first energy at which ε₁ rises through zero with an ε₂ under 2, or under 5 if that zero is sharp. The strongest peak of energy loss can lie far higher.", "The remaining notes are on the crystal's structure and ground state.", "r²SCAN can give a metal moments that are too large, or that the real one lacks, and can choose the wrong order."], "structure": {"origin_choice": 2, "cell": {"a": 3.565, "c": 8.549}, "sites": [["V", "2a", 0.75, 0.25, 0], ["Al", "2c", 0.25, 0.25, 0.4089], ["As", "2c", 0.25, 0.25, 0.7952], ["O", "2b", 0.75, 0.25, 0.5]], "relaxed_in": "r²SCAN", "starting_structure": "a calculated one from the Open Quantum Materials Database"}, "values": {"unscreened_plasma_energy_of_free_electrons_eV": 2.94, "least_unscreened_plasma_energy_over_polarisations_eV": 1.5, "polarisation_of_plasmon_and_onset": "across c", "lowest_plasmon_eV": 7.19, "interband_onset_eV": null, "reflectance_percent": {"450 nm": 44, "550 nm": 51, "633 nm": 44, "650 nm": 43}, "permittivity_at_633_nm": {"ε1": 18, "ε2": 13}, "dip_in_reflectance": {"wavelength_nm": 410, "reflectance_percent": 40}, "interband_ε2": {"0.5 eV": 8.6, "0.75 eV": 7.6, "1 eV": 7.6, "1.25 eV": 7.5, "1.5 eV": 7.9, "2 eV": 15, "3 eV": 11, "5 eV": 9.7}, "colour_CIELAB": {"L*": 75, "a*": -6, "b*": 5, "C*": 7}, "sunlight_absorbed_by_an_opaque_piece_percent": 57, "daylight_through_a_10_nm_film_percent": 21, "width_of_hyperbolic_range_eV": 0.21, "absorption_of_a_small_sphere_in_water_um2_per_um3": {"400 to 700 nm": 11, "700 to 1350 nm": 3.7}, "mean_interband_ε2_from_800_to_2500_nm": 7.8}, "ground_state": {"method": "r²SCAN", "program": "dft", "energy_above_hull_meV_per_atom": 578, "magnetic_order": "antiferromagnetic"}, "notes_on_the_results": {"notes": ["The free electrons' plasma energy is 2.94 eV (3.4 across c and 1.5 along c). The plasmon is given for light polarised across c, where the crystal conducts best. That polarisation's ε₁ first rises through zero at 0.81 eV, but with an ε₂ of 8.8 that is too damped to count as a plasmon. The lowest zero that is sharp, or has little loss, is the plasmon at 7.19 eV. By axis, the lowest plasmons are: 7.19 eV (a zero at 0.81 eV is too damped) across c and none under 8 eV (a zero at 0.31 eV is too damped) along c.", "Up to 8 eV, the mean ε₂ of the transitions between bands has local peaks of 23 at 2.3 eV and 13 at 3.7 eV. For light polarised across c, the ε₂ of the transitions between bands is already over 1 at 0.3 eV, the lowest energy that is looked at, so no onset is given. A clear window, in which it stays under 1 just above the plasmon, is looked for only where the plasmon lies under 5 eV.", "At 633 nm, depending on the polarisation, it reflects 46% across c and 40% along c, a contrast of 6 points.", "Between 0.5 and 5 eV, a small sphere of it in water absorbs with its most prominent peak at 0.78 eV, where its cross-section for each volume is 6.7 μm² per μm³ and ε is −1.6 + 9.2i for the polarisation that absorbs most. By 5 eV that cross-section has risen further, to 53. The sphere's plasmon needs ε₁ near −3.5 and a small ε₂.", "From 0.40 eV to 0.61 eV the crystal is hyperbolic: ε₁ is negative for one polarisation and positive for another, and in both larger in size than ε₂. The loss matters least at 0.48 eV, where ε is −32 + 19i across c and 12 + 8.8i along c. Its lower end is set by the positive ε₁, and just beyond it ε is 7.6 + 7.8i along c. Its upper end is set by the negative ε₁, and just beyond it ε is −13 + 14i across c."]}, "run_times": {"this_property": ["r²SCAN single point with independent-particle optics (8 atoms, 784 k-points, 45 empty bands, k·p interpolation between the k-points, spin-polarised): 64 min on 4 vCPUs (AMD EPYC)."]}}